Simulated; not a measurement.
{"formula": "LuPtSn", "space_group": "P-62m", "property": "Bader charges", "method": {"name": "r²SCAN, with Bader's analysis of the density", "program": "our DFT code", "known_error": "In our tests on over 100 crystals, our DFT code's and VASP's mean charges of an element differed by 0.01 e in the median, and by about 0.3 e at most, in perchlorates, where our DFT code's match a calculation with all the electrons."}, "notes": ["Sites are numbered by element in the order of the structure's list, and are given only where an element's atoms differ by 0.05 e or more.", "A Bader charge is not an oxidation state: in a salt it's usually smaller, and in an alloy it also counts how the atoms share the space.", "Our own script averages the atoms' charges, and gives any maximum of the density on a bond between two like atoms of a non-metal or metalloid to those atoms.", "Electrons between the atoms, as in an electride, count as an atom's unless the density has a maximum there.", "The values leave out spin–orbit coupling."], "caution": "The crystal's structure or ground state is in some doubt; see the notes after the results.", "values": {"mean_charges_e": {"Lu": 1.72, "Pt": -1.82, "Sn": 0.1}, "charges_of_unlike_sites_e": {"Pt1": -1.64, "Pt2": -1.91}, "mean_basin_volumes_Å3": {"Lu": 14.6, "Pt": 26.3, "Sn": 21.5}}, "structure": {"cell": {"a": 7.409, "c": 3.938}, "sites": [["Lu", "3f", 0.4028, 0, 0], ["Pt", "1a", 0, 0, 0], ["Pt", "2d", "1/3", "2/3", 0.5], ["Sn", "3g", 0.7383, 0, 0.5]], "relaxed_in": "r²SCAN", "starting_structure": "a calculated one from the Materials Project"}, "ground_state": {"method": "r²SCAN", "program": "our DFT code", "energy_above_hull_meV_per_atom": 0, "magnetic_order": "none"}, "notes_on_the_results": {"notes": ["The remaining notes are on the crystal's structure and ground state.", "Learned potentials relaxed some other structures of this formula and put them higher, and DFT didn't calculate them, so one may still be lower."]}, "run_times": {"this_property": ["Our DFT code, r²SCAN single point with Bader charges (9 atoms, 637 k-points): 41 s on 4 vCPUs (AMD EPYC)."]}}